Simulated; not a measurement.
{"material": "P6₃/mcm Zr₅Ge₃(10-11) on P6₃/mmc Dy(0001)", "family": "joints between two conductors", "design": {"substrate": "Dy", "film": "Zr5Ge3", "fit": 1}, "method": "One abrupt interface between two stoichiometric slabs in vacuum, at 0 K, with the film strained to the substrate. Indices are on the axes of each space group's standard setting. Each crystal was relaxed beforehand in r²SCAN+rVV10 in VASP. The learned potential PET-MAD ranked its faces and endings, and with D3 chose the arrangement, and but for magnetic metals and some other magnets set the film's thinning and inner displacements and each slab's far face, which DFT holds as they are. r²SCAN+rVV10 in our DFT code (PAW, 480 eV, dipole correction) relaxed up to 6 Å on each side of the interface, and the same atoms of each slab alone, for up to three pairs of endings. The values are those of the pair with the highest work of separation less the cost of its two cuts, which is the potential's less what the bare slabs gain in DFT.", "check_against_measurements": {"summary": "The works were compared with published values for 30 pairs. The 6 pairs of solid elements, whose values rest on estimated surface energies, were 0.27 J/m² off (root mean square), but the 24 of a metal on a carbide, nitride or boride, mostly measured as liquid drops and then raised by 28% (the median by which the solid metals' calculated surface energies exceed their liquids' measured surface tensions), were 1.3 J/m² too high on average, and their differences hardly beat predicting none (1.15 against 1.26 J/m²). The work functions of 41 faces, nearly all of elements, were 0.31 eV off, and 0.11 eV too low on average. Works between other compounds, and the distance, are unchecked. About a fifth of the library was added after this comparison: most of its magnets, ordered alloys and semimetals, every crystal of over 24 atoms, and those with Pr, Nd or a noble gas.", "properties": {"work of separation": {"bar": "missed, with an error in a change of 1.18 J/m², against a bar of 0.45 and 1.44 for predicting no change", "least_change_taken_as_resolved": "1.45 J/m²"}, "contact potential": {"bar": "missed, with an error in a change of 0.41 eV, against a bar of 0.30 and 0.82 for predicting no change", "least_change_taken_as_resolved": "0.45 eV"}}}, "known_limit": "Where our DFT code holds a lanthanide's 4f shell in the core, it uses pslibrary's PAW files with an added f projector. That projector was set by agreement with VASP, so a repeat in VASP isn't wholly independent.", "warnings": ["The 4f electrons of Dy are held in the core, as for a trivalent atom, by pslibrary's PAW files with an added f projector that was set by agreement with VASP.", "Nothing tests how far the two crystals would react in time, or whether this interface could be grown. Other faces, endings or oxygen contents can give very different values."], "caution": "Some of these results are doubtful; see the notes after them.", "substrate": {"formula": "Dy", "space_group": "P6_3/mmc", "lattice_lengths_A": [3.62, 3.62, 5.563], "face": "(0001)", "cells_in_the_ending": 1, "outer_planes_before_relaxing": "Dy, Dy at 2.8 Å", "bare_work_function_eV": 3.35}, "film": {"formula": "Zr5Ge3", "space_group": "P6_3/mcm", "lattice_lengths_A": [8.062, 8.062, 5.594], "face": "(10-11)", "cells_in_the_ending": 1, "outer_planes_before_relaxing": "ZrGe, ZrGe at 0.5 Å, ZrGe at 0.9 Å, Zr₂ at 1.6 Å", "on_the_relaxed_bare_face": "each element's outermost atom lies at a depth of 0.0 Å for Zr and 0.1 Å for Ge", "note": "The lattice lengths are the unstrained crystal's, and the bare levels the strained film's.", "bare_work_function_eV": 3.52}, "fit": "2 cells of Zr₅Ge₃(10-11) on 12 of Dy(0001), with [11-2-3] along [5-4-10], in 136.2 Å² and 156 atoms; the film is strained by −1.5% and −4.2% in the plane and +2.7% along its normal", "values": {"work_of_separation_J_per_m2": 2.73, "shortest_distance_across_A": 2.86, "contact_potential_eV": 0.17}, "standard_errors": {"work_of_separation_J_per_m2": 0.05, "contact_potential_eV": 0.09, "shortest_distance_across_A": 0.02}, "definitions": {"work_of_separation_J_per_m2": "The energy to part the interface into two relaxed slabs, with the film still strained.", "shortest_distance_across_A": "The shortest distance between an atom of the substrate and one of the film.", "contact_potential_eV": "The film's work function less the substrate's, on the bare faces that join.", "standard_errors": "Rough allowances for tied endings, a field in a slab, charge in r²SCAN's bands or a semimetal's gap on the k-mesh. They aren't statistical, and leave out the method's own error."}, "search": ["the learned potential PET-MAD, with D3's dispersion, relaxed 48 placings of 3 pairs of endings, and has a work of separation of 2.73 J/m² for this one", "Dy ends, before relaxing and in one cell of its face, in Dy, Dy at 2.8 Å", "Zr₅Ge₃ ends, before relaxing and in one cell of its face, in ZrGe, ZrGe at 0.5 Å, ZrGe at 0.9 Å, Zr₂ at 1.6 Å", "the potential has no spin, and was given Y in place of Dy"], "other_endings": ["in the same DFT with Zr₅Ge₃ ending in Zr₂, ZrGe at 0.7 Å, ZrGe at 1.1 Å, ZrGe at 1.5 Å, which ranks 0.06 J/m² behind: contact potential −0.01 eV and work of separation 2.66 J/m², with a bare work function of 3.34 eV for Zr₅Ge₃ and Zr–Dy nearest across (its joined cell's furthest atom, of Dy, moved 0.82 Å)", "in the same DFT with Zr₅Ge₃ ending in Zr, ZrGe at 0.6 Å, ZrGe at 1.1 Å, ZrGe at 1.5 Å (the cut goes through a plane of Zr₂, and leaves it partly filled, with Zr), which ranks 0.07 J/m² behind: contact potential +0.07 eV and work of separation 2.64 J/m², with a bare work function of 3.42 eV for Zr₅Ge₃ and Ge–Dy nearest across (its joined cell's furthest atom, of Dy, moved 1.23 Å; less sure, for a rearranged joined cell)", "another pair of endings ties with the first, in this ranking or in the potential's alone, so its values could have come first"], "bonding": "shortest distance across 2.86 Å (Ge–Dy, the film's atom first); contacts within 1.17 times their covalent radii and 0.7 Å of both atoms' shortest: Ge–Dy 14.7 per nm² at 2.86–3.30 Å, Zr–Dy 15.4 per nm² at 2.97–3.66 Å", "structure": {"cell_A": [[-1.81, 9.405, 0.0], [-14.48, 0.0, 0.0], [0.0, 0.0, 40.32]], "symbols": "Dy Dy Dy Dy Dy Dy Dy Dy Dy Dy Dy Dy Dy Dy Dy Dy Dy Dy Dy Dy Dy Dy Dy Dy Dy Dy Dy Dy Dy Dy Dy Dy Dy Dy Dy Dy Dy Dy Dy Dy Dy Dy Dy Dy Dy Dy Dy Dy Dy Dy Dy Dy Dy Dy Dy Dy Dy Dy Dy Dy Zr Zr Ge Zr Zr Ge Zr Ge Zr Zr Ge Zr Zr Ge Zr Ge Zr Zr Ge Zr Zr Ge Zr Ge Zr Zr Ge Zr Zr Ge Zr Ge Zr Zr Ge Zr Zr Ge Zr Ge Zr Zr Ge Zr Zr Ge Zr Ge Zr Zr Ge Zr Zr Ge Zr Ge Zr Zr Ge Zr Zr Ge Zr Ge Zr Zr Ge Zr Zr Ge Zr Ge Zr Zr Ge Zr Zr Ge Zr Ge Zr Zr Ge Zr Zr Ge Zr Ge Zr Zr Ge Zr Zr Ge Zr Ge", "substrate_atoms": 60, "positions_from_the_learned_potential_A": [[-9.05, 1.03, 7.26], [-10.86, 2.09, 10.0], [-9.05, 1.04, 12.86], [-10.84, 2.11, 15.59], [-9.17, 0.55, 18.47], [-10.86, 4.17, 7.26], [-12.67, 5.22, 10.0], [-10.86, 4.18, 12.86], [-12.52, 5.2, 15.82], [-10.65, 3.54, 18.96], [-12.67, 7.3, 7.26], [-14.48, 8.36, 10.0], [-12.67, 7.31, 12.86], [-14.38, 8.29, 15.79], [-13.8, 8.04, 19.82], [-5.43, 1.03, 7.26], [-7.24, 2.09, 10.0], [-5.43, 1.04, 12.86], [-7.27, 2.13, 15.77], [-5.75, 0.78, 18.5], [-7.24, 4.17, 7.26], [-9.05, 5.22, 10.0], [-7.24, 4.18, 12.86], [-8.98, 5.23, 15.96], [-6.85, 4.17, 18.91], [-9.05, 7.3, 7.26], [-10.86, 8.36, 10.0], [-9.05, 7.31, 12.86], [-10.84, 8.28, 15.62], [-10.46, 6.68, 19.28], [-1.81, 1.03, 7.26], [-3.62, 2.09, 10.0], [-1.81, 1.04, 12.86], [-3.66, 2.0, 15.83], [-2.0, 1.19, 19.38], [-3.62, 4.17, 7.26], [-5.43, 5.22, 10.0], [-3.62, 4.18, 12.86], [-5.37, 5.2, 15.71], [-3.39, 4.12, 18.63], [-5.43, 7.3, 7.26], [-7.24, 8.36, 10.0], [-5.43, 7.31, 12.86], [-7.35, 8.33, 15.68], [-5.26, 7.49, 18.35], [-12.67, 1.03, 7.26], [-14.48, 2.09, 10.0], [-12.67, 1.04, 12.86], [-14.63, 2.19, 15.66], [-12.81, 1.23, 18.0], [-14.48, 4.17, 7.26], [-1.81, 5.22, 10.0], [-14.48, 4.18, 12.86], [-1.82, 5.29, 15.64], [-14.4, 4.52, 18.51], [-1.81, 7.3, 7.26], [-3.62, 8.36, 10.0], [-1.81, 7.31, 12.86], [-3.6, 8.47, 15.62], [-2.08, 7.59, 18.38], [-2.11, 4.76, 33.05], [-6.5, 7.28, 33.06], [-7.89, 5.05, 32.62], [-5.4, 3.98, 32.66], [-5.55, 0.75, 32.02], [-11.37, 7.12, 32.16], [-4.16, 9.18, 32.03], [-4.08, 6.39, 31.91], [-1.59, 7.33, 31.11], [-8.88, 7.35, 31.02], [-6.37, 8.26, 30.39], [-6.24, 5.46, 30.32], [-3.2, 4.5, 30.02], [-13.62, 7.52, 29.98], [-3.28, 1.18, 29.58], [-0.7, 0.2, 29.55], [-4.09, 7.49, 28.92], [-6.43, 0.55, 28.76], [-9.83, 7.83, 28.21], [-7.26, 6.81, 28.09], [-15.49, 8.24, 27.71], [-5.04, 5.22, 27.74], [-4.27, 2.57, 27.35], [-5.96, 9.17, 27.28], [-1.69, 0.7, 26.68], [-2.64, 5.39, 26.54], [-14.67, 6.33, 25.91], [-8.19, 8.23, 25.87], [-5.08, 7.25, 25.52], [-7.43, 5.61, 25.44], [-5.2, 4.02, 25.14], [-10.78, 7.69, 25.01], [-4.19, 0.82, 24.45], [-2.05, 7.99, 24.21], [-3.67, 5.87, 23.62], [-1.06, 4.86, 23.58], [-9.28, 6.35, 23.2], [-6.9, 7.93, 23.3], [-6.42, 5.2, 22.73], [-14.19, 7.2, 22.81], [-3.7, 3.49, 22.15], [-4.48, 8.16, 22.03], [-1.96, 9.09, 21.19], [-1.99, 6.26, 21.22], [-4.92, 0.69, 21.35], [-9.3, 8.92, 20.77], [-7.26, 7.16, 20.6], [-4.75, 5.72, 20.55], [-8.44, 0.05, 33.05], [-12.84, 2.57, 33.06], [-14.23, 0.35, 32.62], [-13.54, 8.68, 32.66], [-13.7, 5.45, 32.02], [-3.22, 2.42, 32.16], [-10.5, 4.48, 32.03], [-10.41, 1.69, 31.91], [-7.92, 2.63, 31.11], [-0.73, 2.65, 31.02], [-12.7, 3.56, 30.39], [-12.58, 0.76, 30.32], [-11.34, 9.2, 30.02], [-5.48, 2.82, 29.98], [-11.42, 5.89, 29.58], [-8.85, 4.9, 29.55], [-10.43, 2.78, 28.92], [-14.58, 5.25, 28.76], [-1.69, 3.12, 28.21], [-13.6, 2.11, 28.09], [-7.35, 3.53, 27.71], [-11.38, 0.51, 27.74], [-12.42, 7.27, 27.35], [-12.3, 4.47, 27.28], [-9.84, 5.4, 26.68], [-8.97, 0.68, 26.54], [-6.5, 1.63, 25.92], [-14.56, 3.52, 25.87], [-11.47, 2.5, 25.56], [-13.79, 0.85, 25.45], [-13.35, 8.66, 25.12], [-2.65, 2.97, 24.97], [-12.35, 5.54, 24.48], [-8.39, 3.27, 24.49], [-9.9, 1.19, 23.72], [-7.34, 0.14, 23.57], [-1.17, 1.55, 23.09], [-13.32, 3.23, 23.36], [-12.51, 0.59, 22.89], [-6.08, 2.5, 23.03], [-11.67, 8.2, 22.2], [-10.81, 3.57, 22.4], [-8.73, 4.8, 20.94], [-8.22, 2.07, 21.36], [-13.05, 5.27, 21.29], [-1.25, 3.63, 20.95], [-13.4, 2.22, 20.74], [-10.85, 1.2, 20.7]], "relaxed_positions_A": [[-9.05, 1.03, 7.26], [-10.86, 2.09, 10.0], [-9.05, 1.04, 12.86], [-10.8, 2.13, 15.56], [-9.12, 0.61, 18.39], [-10.86, 4.17, 7.26], [-12.67, 5.22, 10.0], [-10.86, 4.18, 12.86], [-12.46, 5.23, 15.79], [-10.68, 3.56, 18.87], [-12.67, 7.3, 7.26], [-14.48, 8.36, 10.0], [-12.67, 7.31, 12.86], [-14.34, 8.3, 15.74], [-13.8, 8.0, 19.67], [-5.43, 1.03, 7.26], [-7.24, 2.09, 10.0], [-5.43, 1.04, 12.86], [-7.26, 2.13, 15.69], [-5.69, 0.68, 18.28], [-7.24, 4.17, 7.26], [-9.05, 5.22, 10.0], [-7.24, 4.18, 12.86], [-8.92, 5.24, 15.95], [-6.77, 4.01, 18.9], [-9.05, 7.3, 7.26], [-10.86, 8.36, 10.0], [-9.05, 7.31, 12.86], [-10.82, 8.28, 15.58], [-10.47, 6.66, 19.13], [-1.81, 1.03, 7.26], [-3.62, 2.09, 10.0], [-1.81, 1.04, 12.86], [-3.68, 2.02, 15.72], [-2.06, 1.11, 19.25], [-3.62, 4.17, 7.26], [-5.43, 5.22, 10.0], [-3.62, 4.18, 12.86], [-5.35, 5.17, 15.64], [-3.34, 4.11, 18.54], [-5.43, 7.3, 7.26], [-7.24, 8.36, 10.0], [-5.43, 7.31, 12.86], [-7.33, 8.32, 15.56], [-5.25, 7.36, 18.17], [-12.67, 1.03, 7.26], [-14.48, 2.09, 10.0], [-12.67, 1.04, 12.86], [-14.65, 2.2, 15.62], [-12.78, 1.28, 17.9], [-14.48, 4.17, 7.26], [-1.81, 5.22, 10.0], [-14.48, 4.18, 12.86], [-1.82, 5.31, 15.58], [-14.35, 4.53, 18.38], [-1.81, 7.3, 7.26], [-3.62, 8.36, 10.0], [-1.81, 7.31, 12.86], [-3.6, 8.52, 15.6], [-2.07, 7.6, 18.26], [-2.14, 4.77, 32.93], [-6.53, 7.28, 32.94], [-7.92, 5.06, 32.5], [-5.43, 3.99, 32.55], [-5.58, 0.76, 31.9], [-11.4, 7.13, 32.04], [-4.19, 9.19, 31.91], [-4.11, 6.4, 31.8], [-1.62, 7.34, 30.99], [-8.91, 7.36, 30.9], [-6.4, 8.27, 30.28], [-6.27, 5.47, 30.21], [-3.23, 4.51, 29.9], [-13.65, 7.53, 29.86], [-3.3, 1.19, 29.46], [-0.73, 0.21, 29.43], [-4.12, 7.49, 28.8], [-6.46, 0.56, 28.64], [-9.86, 7.83, 28.09], [-7.29, 6.82, 27.97], [-15.52, 8.24, 27.59], [-5.07, 5.22, 27.62], [-4.3, 2.58, 27.24], [-5.99, 9.18, 27.16], [-1.72, 0.71, 26.56], [-2.67, 5.39, 26.42], [-14.71, 6.34, 25.79], [-8.23, 8.24, 25.76], [-5.13, 7.27, 25.38], [-7.46, 5.63, 25.33], [-5.25, 4.03, 25.02], [-10.81, 7.7, 24.9], [-4.24, 0.85, 24.34], [-2.06, 7.97, 24.12], [-3.69, 5.86, 23.53], [-1.08, 4.85, 23.43], [-9.32, 6.4, 23.06], [-6.95, 7.95, 23.18], [-6.44, 5.24, 22.64], [-14.21, 7.2, 22.69], [-3.72, 3.46, 22.03], [-4.52, 8.14, 21.96], [-2.02, 9.09, 21.13], [-2.0, 6.27, 21.1], [-5.02, 0.69, 21.21], [-9.34, 8.82, 20.7], [-7.21, 7.14, 20.45], [-4.74, 5.69, 20.47], [-8.47, 0.06, 32.93], [-12.87, 2.58, 32.94], [-14.26, 0.36, 32.5], [-13.57, 8.69, 32.55], [-13.73, 5.46, 31.9], [-3.25, 2.43, 32.04], [-10.53, 4.49, 31.91], [-10.44, 1.69, 31.8], [-7.95, 2.64, 30.99], [-0.76, 2.66, 30.9], [-12.73, 3.56, 30.28], [-12.61, 0.77, 30.21], [-11.37, 9.21, 29.9], [-5.5, 2.82, 29.86], [-11.45, 5.89, 29.46], [-8.88, 4.91, 29.43], [-10.46, 2.79, 28.8], [-14.61, 5.26, 28.64], [-1.71, 3.13, 28.09], [-13.63, 2.12, 27.97], [-7.38, 3.54, 27.59], [-11.41, 0.52, 27.62], [-12.45, 7.28, 27.24], [-12.32, 4.48, 27.16], [-9.87, 5.41, 26.56], [-9.0, 0.69, 26.42], [-6.54, 1.64, 25.81], [-14.59, 3.53, 25.76], [-11.5, 2.52, 25.44], [-13.82, 0.87, 25.34], [-13.39, 8.68, 25.01], [-2.68, 2.98, 24.86], [-12.38, 5.56, 24.36], [-8.42, 3.29, 24.38], [-9.95, 1.19, 23.62], [-7.39, 0.18, 23.48], [-1.2, 1.55, 23.02], [-13.33, 3.22, 23.26], [-12.55, 0.6, 22.77], [-6.12, 2.53, 22.88], [-11.71, 8.22, 22.08], [-10.83, 3.59, 22.29], [-8.72, 4.79, 20.83], [-8.29, 2.04, 21.28], [-13.08, 5.26, 21.17], [-1.29, 3.62, 20.8], [-13.47, 2.2, 20.63], [-10.9, 1.19, 20.57]], "largest_force_eV_per_A": 0.041}, "notes_on_the_results": {"warnings": ["The joined cell has rearranged, moving an atom of Dy in Dy by 1.8 Å, and another search could end elsewhere."]}, "run_times": ["structure search with the learned potential PET-MAD and D3 (156 atoms): 373 s on 16 vCPUs (AMD EPYC).", "r²SCAN+rVV10 relaxation of a slab in our DFT code, 7 runs (60 to 156 atoms): 75 to 2,594 s each on 16 vCPUs (AMD EPYC, Intel Xeon).", "r²SCAN+rVV10 single point of a slab in our DFT code, 7 runs (60 to 156 atoms): 62 to 546 s each on 16 vCPUs (AMD EPYC, Intel Xeon)."]}